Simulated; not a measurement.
{"formula": "InAlP2", "space_group": "P-4m2", "property": "a dopant's or impurity's charge states, levels and formation energy", "of": {"defect": "interstitial As"}, "series": ["Guests between the atoms in InAlP2 (P-4m2)", "As between the atoms in different crystals"], "results": {"r²SCAN": {"method": {"name": "r²SCAN supercell at one k-point, searched from several starting structures in PBEsol, with more supplied afterwards, corrected for its size, and set against HSE06's band edges, with the energies of the states that are stable or nearly so from a larger supercell of 96 atoms", "program": "VASP 6.6.1 for the supercells and the alignment of the band edges, and our DFT code for the host's permittivities, gap in HSE06 and competing phases, with our own scripts for the search, the relaxations and the size correction", "known_error": "As it's run here, against 10 measured levels of interstitials (all in Si or Ge), this method was 0.08 eV off on average, or 7% of the gap (18% at worst), where guessing mid-gap is 27% off. Any that it didn't find in the gap (2) count as at its edge. That passed our mark. The tests of the method as it's run here weren't blind: the calculation, and our rules for which values count, were refined after results on those cases had been seen, though nothing was fitted to them. Formation energies were checked only for 8 interstitial 3d metals in Si, and were 0.43 eV (16%) from measured ones on average, and mostly too low.", "formation_energies": "They are VASP's, all raised by 0.02 eV, which is our DFT code's difference from it on single points at a charge of +1, each with its own elements. That is because VASP's PAW files here are lighter."}, "values": {"host_band_gap_in_HSE06_eV": 2.27, "stable_charges": [3, 1, 0, -1], "further_charges_may_be_stable": true, "transition_levels": [{"charges": "+3/+1", "above_valence_band_eV": 0.03, "below_conduction_band_eV": 2.23}, {"charges": "+1/0", "above_valence_band_eV": 1.25, "below_conduction_band_eV": 1.02}, {"charges": "0/-1", "above_valence_band_eV": 1.4, "below_conduction_band_eV": 0.86}], "formation_energy_with_fermi_level_at_valence_band_top_eV": {"+3": 2.01, "+2": 2.23, "+1": 2.07, "0": 3.32, "-1": 4.72}, "formation_energy_with_fermi_level_in_mid_gap_eV": 3.21, "growth_for_these_energies": {"favours_the_defect": "most", "chemical_potentials_from_elements_at_0_K_eV": {"As": -0.02}, "in_equilibrium_with": ["the phases into which the crystal would decompose, in its place", "elemental P", "solid InP from the Materials Project", "solid InAs from the Materials Project"]}, "unpaired_electrons": {"+3": 0, "+1": 0, "0": 1, "-1": 0}, "capture_of_a_carrier": {"charge_before": 0, "captures": "hole", "zero_phonon_line_eV": 1.25, "relaxation_energy_eV": 0.99, "mean_phonon_energy_meV": null, "huang_rhys_factor": null, "classical_barrier_to_nonradiative_capture_eV": null, "emission_peak_if_radiative_eV": null, "emission_width_at_300_K_eV": null}}, "bader_charges": {"method": "Bader's partition of r²SCAN's density in our DFT code, on VASP's structures and spins, in units of e. They are usually much smaller than formal charges.", "by_the_cell's_charge": {"+3": {"guest": -1.16, "nearest_neighbours": [{"element": "In", "count": 2, "mean_charge": 0.96, "in_the_perfect_crystal": 0.97}, {"element": "Al", "count": 2, "mean_charge": 2.18, "in_the_perfect_crystal": 2.2}, {"element": "P", "count": 1, "mean_charge": 0.09, "in_the_perfect_crystal": -1.59}]}, "+1": {"guest": -1.43, "nearest_neighbours": [{"element": "In", "count": 2, "mean_charge": 0.95, "in_the_perfect_crystal": 0.97}, {"element": "Al", "count": 2, "mean_charge": 2.19, "in_the_perfect_crystal": 2.2}]}, "0": {"guest": -0.81, "nearest_neighbours": [{"element": "In", "count": 2, "mean_charge": 1.0, "in_the_perfect_crystal": 0.97}, {"element": "Al", "count": 1, "mean_charge": 2.18, "in_the_perfect_crystal": 2.2}, {"element": "P", "count": 1, "mean_charge": -1.03, "in_the_perfect_crystal": -1.58}]}, "−1": {"guest": -1.47, "nearest_neighbours": [{"element": "In", "count": 2, "mean_charge": 0.91, "in_the_perfect_crystal": 0.97}, {"element": "Al", "count": 2, "mean_charge": 2.18, "in_the_perfect_crystal": 2.2}]}}}, "second_code": {"method": "Our DFT code repeated the stable states in r²SCAN as single points on VASP's structures and spins, with its own PAW files and its own energies of the elements. It then searched each for a lower electronic state, with the spin free and the atoms held. The structures, the band edges, any change in a larger supercell and any hydrogen-like estimate are taken from the first calculation, so those aren't checked.", "levels_above_valence_band": {"(+3/+1)": {"VASP_eV": 0.03, "dft_eV": 0.04, "difference_as_percent_of_the_gap": 0.6}, "(+1/0)": {"VASP_eV": 1.25, "dft_eV": 1.24, "difference_as_percent_of_the_gap": -0.4}, "(0/−1)": {"VASP_eV": 1.4, "dft_eV": 1.4, "difference_as_percent_of_the_gap": 0.0}}, "formation_energy_from_the_elements_in_mid_gap": {"VASP_eV": 3.16, "dft_eV": 3.18, "difference_as_percent": 0.7}, "search_by_charge": {"+3": "It found no state more than 0.05 eV lower.", "+1": "It found no state more than 0.05 eV lower.", "0": "It found no state more than 0.05 eV lower.", "−1": "It found no state more than 0.05 eV lower."}}, "g0w0": {"method": "Our DFT code ran G₀W₀ from r²SCAN, without spin–orbit coupling, on the host's own cell, with a k-mesh of 4×4×3, and on the defect's closed shells, with the supercell's 48 sites and one k-point. A closed shell's quasiparticle gives the level with the atoms held, and our own code corrects that for the cell's size, taking its charge as a point. VASP's energy of the relaxation that follows is added where an electron leaves, and subtracted where one arrives. A level that takes several electrons at once is the mean of its steps. These levels weren't converged in the cell's size or checked against measurements, and a d or f level can depend strongly on the functional from which G₀W₀ starts.", "host's_gap_eV": 2.49, "levels": {"(+1/0)": {"r²SCAN's_level_as_percent_of_HSE06's_gap": 55, "no_value_in_G₀W₀": "Some of the charge went to a band."}}}}, "HSE06": {"method": {"name": "HSE06 supercell at one k-point, with the atoms relaxed from where r²SCAN left them after a search in PBEsol, and from the structures that were supplied afterwards, and corrected for its size, with r²SCAN's changes of energy in a larger supercell of 96 atoms", "program": "Our DFT code, after the semilocal runs in VASP 6.6.1, with our own scripts for the search, the relaxations and the size correction", "known_error": "As it's run here, against 9 measured levels of interstitials (all in Si or Ge), this method was 0.13 eV off on average, or 12% of the gap (28% at worst), where guessing mid-gap is 26% off. Any that it didn't find in the gap (2) count as at its edge. That missed our pass mark, since it lacked over a fifth of the levels. It gave no value for 1 more. The tests of the method as it's run here weren't blind: the calculation, and our rules for which values count, were refined after results on those cases had been seen, though nothing was fitted to them."}, "values": {"host_band_gap_eV": 2.27, "stable_charges": [1, 0, -1], "transition_levels": [{"charges": "+1/0", "above_valence_band_eV": 1.32, "below_conduction_band_eV": 0.95}, {"charges": "0/-1", "above_valence_band_eV": 1.35, "below_conduction_band_eV": 0.92}], "capture_of_a_carrier": {"charge_before": 0, "captures": "hole", "zero_phonon_line_eV": 1.32, "relaxation_energy_eV": 1.08, "mean_phonon_energy_meV": null, "huang_rhys_factor": null, "classical_barrier_to_nonradiative_capture_eV": null, "emission_peak_if_radiative_eV": null, "emission_width_at_300_K_eV": null}}}, "DD-RSH-CAM": {"method": {"name": "DD-RSH-CAM supercell at one k-point, with the atoms relaxed from where r²SCAN left them after a search in PBEsol, and from the structures that were supplied afterwards, and corrected for its size, with r²SCAN's changes of energy in a larger supercell of 96 atoms", "program": "Our DFT code, after the semilocal runs in VASP 6.6.1, with our own scripts for the search, the relaxations and the size correction", "known_error": "As it's run here, against 9 measured levels of interstitials (all in Si or Ge), this method was 0.23 eV off on average, or 20% of the gap (54% at worst), and mostly too high, where guessing mid-gap is 26% off. Any that it didn't find in the gap (2) count as at its edge. That missed our pass mark, since it lacked over a fifth of the levels. It gave no value for 1 more. The tests of the method as it's run here weren't blind: the calculation, and our rules for which values count, were refined after results on those cases had been seen, though nothing was fitted to them."}, "values": {"host_band_gap_eV": 2.38, "stable_charges": [3, 1, 0, -1], "further_charges_may_be_stable": true, "transition_levels": [{"charges": "+3/+1", "above_valence_band_eV": 0.12, "below_conduction_band_eV": 2.26}, {"charges": "+1/0", "above_valence_band_eV": 1.38, "below_conduction_band_eV": 1.0}, {"charges": "0/-1", "above_valence_band_eV": 1.44, "below_conduction_band_eV": 0.93}], "capture_of_a_carrier": {"charge_before": 0, "captures": "hole", "zero_phonon_line_eV": 1.38, "relaxation_energy_eV": 1.07, "mean_phonon_energy_meV": null, "huang_rhys_factor": null, "classical_barrier_to_nonradiative_capture_eV": null, "emission_peak_if_radiative_eV": null, "emission_width_at_300_K_eV": null}}}}, "agreement": "The functionals r²SCAN, HSE06 and DD-RSH-CAM agree that this defect can turn positive (a donor level) or negative (an acceptor level), but not on its charges: in r²SCAN and DD-RSH-CAM it is stable at a charge of +3, +1, 0 and −1; in HSE06 at +1, 0 and −1. A level counts here however deep it is, and needn't dope the crystal. Further charges may be stable in r²SCAN and DD-RSH-CAM. Of the levels that can be compared, (+3/+1) differs most: r²SCAN and DD-RSH-CAM put it 1% and 5% of the way up their gaps, and differ by 4% of the gap. These results aren't independent: they share the structures that were supplied, the hybrids otherwise start from r²SCAN's structures and spins, or from each other's, and try no other charge, and r²SCAN takes HSE06's band edges.", "formation_energy_from_the_elements_in_mid_gap": {"about": "The guest comes from its element at 0 K, and any atom that it replaces returns to its own, so no compound limits their chemical potentials. The Fermi level is in the middle of HSE06's gap, and each method has its own lowest charge there. The elements have r²SCAN's structures and magnetic orders in each method, but for weak moments and moves worth under 0.05 eV, and any change that r²SCAN found in a larger supercell is added in each. Unless it's noted otherwise, the r²SCAN and rev-vdW-DF2 values are VASP's, shifted by our DFT code's difference from it on single points in r²SCAN. The HSE06 value comes from the same code and supercells as its levels, with no dispersion forces. The rev-vdW-DF2 value comes from single points in VASP on r²SCAN's structures and spins, at each charge within 0.5 eV of the lowest in r²SCAN. HSE06's and rev-vdW-DF2's formation energies haven't been checked against measurements.", "r²SCAN": {"program": "VASP, shifted towards our DFT code", "charge": 1, "energy_eV": 3.18}, "HSE06": {"program": "our DFT code", "charge": 1, "energy_eV": 3.1, "by_charge_with_fermi_level_at_valence_band_top_eV": {"+1": 1.97, "0": 3.29, "−1": 4.64}}, "rev-vdW-DF2": {"program": "VASP, shifted towards our DFT code", "charge": 1, "energy_eV": 3.04}, "agreement": {"on_the_sign": "they agree", "spread_eV": 0.14, "spread_as_percent_of_the_mean_size": 5}}, "explaining_quantities": {"about": "These are for the first supercell, and the charges that came out stable, except those whose energy is only an estimate. Each functional relaxes from the last one's structure, and stops once it's predicted to gain under 8 meV more (16 in r²SCAN, after its first step), so distances may be a few hundredths of an Å off its own minimum, or still the last one's. One k-point can split bonds that should be equal, by as much as 6% for a soft centre in a narrow gap, and so a splitting of that size doesn't show a real distortion. A guest's move off its site may be false too. Orbitals are Kohn–Sham ones at the supercell's one k-point, which misses the band edges, and count from that functional's own valence-band top with no correction for the cell's charge, so they aren't transition levels. The nearest atoms needn't all be bonded.", "host_band_edges_on_r²SCAN's_structure_with_the_mean_potentials_aligned": {"r²SCAN": {"valence_band_top_eV": 0.0, "conduction_band_bottom_eV": 1.92}, "HSE06": {"valence_band_top_eV": -0.27, "conduction_band_bottom_eV": 2.0}}, "host_static_permittivity_in_r²SCAN_principal_values": [10.9, 10.9, 11.0], "r²SCAN": {"moments_and_shares": "within VASP's atomic spheres", "by_charge": {"+3": {"no_atom_moved_in_this_functional": true, "nearest_atoms_Å": {"P": [2.42], "Al": [2.53, 2.53], "In": [2.74, 2.76]}, "largest_move_of_a_host_atom_Å": 2.41, "the_cell's_moment_μB": 0, "highest_filled_orbital": {"eV": -0.19, "percent_on_the_guest": 8}, "lowest_empty_orbital": {"eV": 1.32, "percent_on_the_guest": 4}}, "+1": {"nearest_atoms_Å": {"Al": [2.44, 2.45], "In": [2.57, 2.57]}, "largest_move_of_a_host_atom_Å": 3.15, "the_cell's_moment_μB": 0, "highest_filled_orbital": {"eV": -0.07, "percent_on_the_guest": 2}, "lowest_empty_orbital": {"eV": 1.82, "percent_on_the_guest": 2}}, "0": {"nearest_atoms_Å": {"P": [2.29], "Al": [2.35], "In": [2.71, 2.76]}, "largest_move_of_a_host_atom_Å": 1.24, "the_cell's_moment_μB": 1, "moment_on_the_guest_μB": 0.18, "highest_filled_orbital": {"eV": 0.39, "percent_on_the_guest": 31}, "lowest_empty_orbital": {"eV": 1.15, "percent_on_the_guest": 32}}, "-1": {"nearest_atoms_Å": {"Al": [2.45, 2.47], "In": [2.61, 2.61]}, "largest_move_of_a_host_atom_Å": 3.27, "the_cell's_moment_μB": 0, "highest_filled_orbital": {"eV": 0.66, "percent_on_the_guest": 1}, "lowest_empty_orbital": {"eV": 2.11, "percent_on_the_guest": 4}}}}, "HSE06": {"moments_and_shares": "Hirshfeld's and Voronoi's, in our DFT code", "by_charge": {"+1": {"nearest_atoms_Å": {"Al": [2.45, 2.45], "In": [2.56, 2.57]}, "largest_move_of_a_host_atom_Å": 3.15, "the_cell's_moment_μB": 0, "highest_filled_orbital": {"eV": -0.1, "percent_on_the_guest": 2}, "lowest_empty_orbital": {"eV": 2.27, "percent_on_the_guest": 2}}, "0": {"nearest_atoms_Å": {"P": [2.27], "Al": [2.36], "In": [2.72, 2.76]}, "largest_move_of_a_host_atom_Å": 1.24, "the_cell's_moment_μB": 1, "moment_on_the_guest_μB": 0.31, "highest_filled_orbital": {"eV": 0.44, "percent_on_the_guest": 28}, "lowest_empty_orbital": {"eV": 1.61, "percent_on_the_guest": 28}}, "-1": {"nearest_atoms_Å": {"Al": [2.45, 2.47], "In": [2.6, 2.61]}, "largest_move_of_a_host_atom_Å": 3.27, "the_cell's_moment_μB": 0, "highest_filled_orbital": {"eV": 0.65, "percent_on_the_guest": 1}, "lowest_empty_orbital": {"eV": 2.5, "percent_on_the_guest": 2}}}}, "DD-RSH-CAM": {"moments_and_shares": "Hirshfeld's and Voronoi's, in our DFT code", "by_charge": {"+3": {"nearest_atoms_Å": {"P": [2.41], "Al": [2.53, 2.53], "In": [2.73, 2.76]}, "largest_move_of_a_host_atom_Å": 2.41, "the_cell's_moment_μB": 0, "highest_filled_orbital": {"eV": -0.12, "percent_on_the_guest": 8}, "lowest_empty_orbital": {"eV": 1.93, "percent_on_the_guest": 4}}, "+1": {"nearest_atoms_Å": {"Al": [2.45, 2.45], "In": [2.57, 2.57]}, "largest_move_of_a_host_atom_Å": 3.14, "the_cell's_moment_μB": 0, "highest_filled_orbital": {"eV": -0.08, "percent_on_the_guest": 2}, "lowest_empty_orbital": {"eV": 2.42, "percent_on_the_guest": 2}}, "0": {"nearest_atoms_Å": {"P": [2.27], "Al": [2.36], "In": [2.73, 2.76]}, "largest_move_of_a_host_atom_Å": 1.24, "the_cell's_moment_μB": 1, "moment_on_the_guest_μB": 0.31, "highest_filled_orbital": {"eV": 0.42, "percent_on_the_guest": 27}, "lowest_empty_orbital": {"eV": 1.73, "percent_on_the_guest": 27}}, "-1": {"nearest_atoms_Å": {"Al": [2.45, 2.47], "In": [2.61, 2.61]}, "largest_move_of_a_host_atom_Å": 3.28, "the_cell's_moment_μB": 0, "highest_filled_orbital": {"eV": 0.64, "percent_on_the_guest": 1}, "lowest_empty_orbital": {"eV": 2.62, "percent_on_the_guest": 2}}}}}, "structure": {"host": {"relaxed_in": "r²SCAN", "relaxed_by": "our DFT code", "cell": {"a": 4.016, "c": 5.694}, "sites": [["In", "1a", 0, 0, 0], ["Al", "1c", 0.5, 0.5, 0.5], ["P", "2g", 0, 0.5, 0.2724]], "starting_structure": "a calculated one, made by putting other elements into a structure from the Materials Project or the Crystallography Open Database and relaxing it with the learned potential PET-OMat"}, "defect_in_r²SCAN": {"supercell_vectors_Å": [[-4.016, -8.033, -5.694], [4.016, -8.033, 5.694], [-8.033, 4.016, 5.694]], "the_16_nearest_atoms_from_the_guest_by_charge_Å": {"+3": [["P", 0.0, -2.06, 1.27], ["Al", 2.16, 0.08, 1.31], ["Al", -2.17, 0.08, 1.31], ["In", -0.01, -2.05, -1.81], ["In", 0.02, 2.14, -1.74], ["P", -1.95, -2.04, 2.53], ["P", 1.95, -2.04, 2.53], ["P", 2.0, 2.04, 2.6], ["P", -2.02, 2.01, 2.61], ["P", -0.03, 3.97, -0.02], ["P", 0.01, -3.99, 0.04], ["P", -4.06, -0.03, -0.06], ["P", 4.07, -0.01, -0.03], ["P", -2.04, 1.93, -3.14], ["P", 2.06, 1.96, -3.15], ["P", 2.07, -2.06, -3.15]], "+1": [["Al", 0.04, 2.11, -1.24], ["Al", 0.03, -2.12, -1.23], ["In", -2.07, 0.04, 1.52], ["In", 2.04, -0.02, 1.56], ["P", -1.22, 0.01, -2.99], ["P", -2.05, 1.95, -2.37], ["P", -2.05, -1.94, -2.4], ["P", 1.94, -2.05, -2.63], ["P", 1.94, 2.03, -2.66], ["P", 3.96, -0.02, -0.07], ["P", -1.98, -2.01, 2.95], ["P", -4.1, -0.01, 0.0], ["P", 1.92, 2.1, 2.96], ["P", -0.06, 4.12, 0.0], ["P", 1.93, -2.16, 2.95], ["P", -0.01, -4.16, -0.04]], "0": [["P", 0.12, -2.28, 0.02], ["Al", 0.09, 1.19, -2.02], ["In", -2.1, -1.16, 1.26], ["In", 2.2, -1.15, 1.22], ["P", 0.11, 3.02, -0.5], ["P", -1.99, 0.92, 2.73], ["P", 2.13, 0.9, 2.68], ["In", -1.9, 2.85, 1.07], ["In", 2.1, 2.85, 1.04], ["P", -1.95, 0.92, -3.15], ["P", 2.12, 0.9, -3.16], ["Al", 0.09, -3.41, -1.96], ["Al", 0.09, 0.87, 3.91], ["P", -3.9, -1.16, -0.51], ["P", 4.05, -1.11, -0.47], ["Al", -3.91, 0.87, -1.78]], "-1": [["Al", -2.11, -0.02, 1.23], ["Al", 2.17, -0.05, 1.19], ["In", -0.12, -2.1, -1.54], ["In", 0.14, 1.91, -1.77], ["P", 1.99, -1.29, -2.53], ["P", -1.92, -2.06, 2.46], ["P", -2.01, 2.0, 2.51], ["P", 2.12, 1.94, 2.48], ["P", 2.15, -2.07, 2.43], ["P", 0.08, 3.9, -0.18], ["P", -3.9, -0.24, -0.32], ["P", 0.08, -4.14, -0.08], ["P", 4.22, 0.07, -0.01], ["P", -1.93, 1.92, -3.25], ["P", -1.87, -2.16, -3.35], ["In", 0.07, 1.97, 3.96]]}}}, "notes": {"on all the methods": ["Charges from +3 to −3 were calculated, in a supercell of 48 atoms whose images lie 10.6 Å apart. There, at one mean-value k-point, away from Γ, VASP relaxed 192 defect structures with PBEsol, and then, with r²SCAN, the best at each charge that the defect held. A relaxation stops, often at its first step in the second functional, once it is predicted to gain under 4 meV more in the first or 8 meV in the second (16 after its first step), and that gain is counted. One that runs out of steps may have up to 50 meV left. The size correction (after Kumagai and Oba) uses a static permittivity of 10.9 to 11.0 by axis. Of the structures in PBEsol, 120 began from random places, at charges of +3, +2, +1, 0 and −1. An earlier best structure at each such charge was also relaxed further in PBEsol, towards a tolerance of 0.2 meV. Where PBEsol left other forms near the best there, the lowest few were relaxed in r²SCAN too. Last, eight in PBEsol began from the best structure of a nearby charge. That stage, with its finds carried to nearby charges, lowered the first supercell's own state by 0.12 eV at 0 and 0.08 eV at −1. Since the first supercell's size can decide between close structures, three more of them, at charges of 0 and −1, were relaxed in r²SCAN in a larger one too. No clearly lower state came of that. After all that, three more structures were supplied, since other runs of ours suggested a lower state or a further stable charge. At +3, +1 and −1 there were three that we had reached by relaxations, at this charge or others, from a starting structure with the guest in a host atom's place and that atom beside it. Each was relaxed in r²SCAN in the first supercell and, if it was sound there, in the larger one, which decides. That lowered r²SCAN's own state by 0.10 eV at +3, 0.17 eV at +1 and 0.18 eV at −1. Each form that we had reached so was also tried in PBEsol at any nearby charge where it seemed promising, and only the best were supplied.", "But for what was supplied, only its likeliest places and some random ones were calculated, so a lower one may have been missed.", "A guest that takes a host atom's site, and leaves that atom between the others, can count as this defect too, but the search often misses such forms. The values aren't compared with those of the two as separate defects, which may cost less.", "Only the nearest neighbours are listed, so longer bonds may be left out.", "Every value leaves out spin–orbit coupling, which in r²SCAN narrows the host's gap by 0.05 eV (3%).", "The host was relaxed with its symmetry kept. On a coarser k-mesh that both codes took, VASP's gap with the supercell's PAW files differs from our DFT code's in HSE06 by +0.003 eV (+0.1%), and in DD-RSH-CAM by +0.011 eV (+0.5%).", "DD-RSH-CAM's share of exact exchange comes from the electronic permittivity in r²SCAN, and wasn't made self-consistent. Fitted to the screening in the random-phase approximation on r²SCAN's bands, its inverse range is 1.22 Å⁻¹.", "The search can still miss a lower structure. In 91 settled defects of a random sample, twelve further random starting structures at each charge that they held lowered the least energy at some Fermi level by over 0.1 eV in 11, in r²SCAN's first supercell. The median of those falls was 0.4 eV (17% of the gap), and the largest 1.9 eV. Counting unstable charges too, 27 of 424 states fell by over 0.1 eV. This record's search had one more round than was tested there, and how often that still misses a structure wasn't measured.", "At a charge of 0 and −1, the search's last stage replaced its earlier state, for a gain of under 0.5 eV. That earlier state could still be the lower in a larger supercell or a hybrid.", "To scale any error here, 0.1 eV is 4.4% of this crystal's gap in HSE06. The tests and other runs of ours that the methods' notes cite mostly used earlier builds of the programs."], "on r²SCAN": ["Aligned by the mean electrostatic potential, HSE06's valence-band top lies 0.27 eV below r²SCAN's, and its conduction-band bottom 0.08 eV above r²SCAN's, whose gap is 1.92 eV with the supercell's settings. Unless it is said below, a deep level stays put while those edges move, so its depth changes by that edge's shift.", "With r²SCAN, VASP also relaxed the states that are stable or nearly so in a larger supercell, of 96 atoms whose images lie 13.9 Å apart, and corrected them likewise. That changed their energies by +0.21 eV at +3, −0.01 eV at +2, +0.07 eV at +1, −0.04 eV at 0 and +0.17 eV at −1. The results include those changes, while the structures and the relaxation that follows a capture are the first cell's. Any other charge takes the change of the nearest one that was repeated. Counting from the valence-band top, the first cell alone gave (+3/+1) at 0.10 eV; (+1/−1) at 1.28 eV. A still larger cell might move (+1/0) and (0/−1) by up to as much again, either way.", "The level (+3/+1) takes more than one electron at once (negative U), and there the charge +2 lies 0.19 eV higher.", "At a charge of −1, it has 2 Al at 2.46 Å and 2 In at 2.61 Å, and one P atom has moved 3.3 Å away from it, and two P have formed a bond of 2.18 Å. At a charge of 0, with one unpaired electron and 70% of the atoms' spin on one As and one P, it has 1 P at 2.29 Å, 1 Al at 2.35 Å and 2 In at 2.71 to 2.76 Å, and one P atom has moved 1.2 Å away from it. At a charge of +1, it has 2 Al at 2.45 Å and 2 In at 2.57 Å, and one P atom has moved 3.1 Å away from it, and two P have formed a bond of 2.20 Å. At a charge of +3, it has 1 P at 2.42 Å, 2 Al at 2.53 Å and 2 In at 2.75 Å, and one P atom has moved 2.4 Å away from it, and two P have formed a bond of 2.29 Å.", "These energies put the crystal 14 meV per atom above its competing phases of other formulas, which is within the functional's error, so it is taken as level with them, which narrows the chemical potentials' range or fixes them. From its element at 0 K, whatever else that would form, it costs 0.02 eV less.", "At a charge of 0 the defect can capture a hole from the valence-band top, which frees 1.25 eV. The atoms then rearrange, by 26.6 amu^½ Å in mass-weighted distance, and give 0.99 eV to phonons, so the emission peaks at 0.25 eV. Of that relaxation, 0.11 eV is the correction for the cell's size, mostly for the ions' polarisation beyond it. The motion and its forces are only those within the cell. An atom moves by 1.5 Å or more, even to the nearest copy of the final structure. Any error in HSE06's gap passes into these energies. So this capture's relaxation may include a step from one well to another, which one pair of parabolas doesn't describe, and no phonon energy, Huang–Rhys factor, barrier or width is given. By these energies so much of what the capture frees goes to phonons that it would hardly give light, so its peak is only for information. In our tests of an earlier version of this method in GaN, emission peaks were 0.15 to 0.9 eV too low, or 4 to 26% of its gap.", "That near the valence-band top, and at so high a charge, (+3/+1) may not lie in the gap at all, given the error of the correction for the cell's size. The study stops at a charge of +3, though the defect may have more electrons to lose. So a level may be missing, and the formation energy too high where the Fermi level is low.", "With the Fermi level at the valence-band top, the formation energy is 8.52 eV at a charge of −2 and 11.05 eV at −3. By these runs those charges are never stable, and in a larger cell the defect may not keep them.", "The size correction reaches 1.7 eV in the first supercell, so the energy at a charge of +3 is less sure. The level (+3/+1) lies inside r²SCAN's own valence band, and would leave the gap if it moved with that edge to HSE06's. The charge 0 is stable by only 0.08 eV, which is within this method's error, so it may not be stable at all.", "The chemical potentials rest on energies at 0 K in r²SCAN, by our DFT code, of the elements, the host and any competing phases, each relaxed within its symmetry and searched for lower magnetic states in small cells. Those phases were picked from lists of known and predicted crystals by earlier calculations and learned potentials' estimates, so one may have been missed. Unmeasured cells that seem to be only the host with a little of the guest weren't counted.", "At a charge of +3, +1 and −1 it has in effect taken one P's site in the first supercell, so the atom without a site is the host's."], "on HSE06": ["Our DFT code then relaxed the perfect cell and ten of the defect's structures in HSE06, on the same lattice. The perfect cell's atoms hardly moved. The valence-band top and the gap of 2.27 eV are HSE06's by our DFT code for the crystal's own cell, whose atoms were relaxed likewise, but on a k-mesh and with its symmetry kept. That hardly changed the gap.", "At each structure's end our DFT code searched for a lower electronic state, with the net spin free. The atoms were held in that search, so it can miss a state that is lower only once they have moved. For the states that count it found none more than 0.03 eV lower.", "Last, this hybrid relaxed the defect straight from each supplied structure. At +3, +1 and −1 that gave the state that counts, whose gain on relaxing is from there.", "With r²SCAN, VASP also relaxed the states that are stable or nearly so in a larger supercell, of 96 atoms whose images lie 13.9 Å apart, and corrected them likewise. That changed their energies by +0.21 eV at +3, −0.01 eV at +2, +0.07 eV at +1, −0.04 eV at 0 and +0.17 eV at −1. HSE06 wasn't run in that cell, and its energies at those charges are given the same changes. A still larger cell might move a level by up to as much again, either way. Any other charge takes the change of the nearest one that was repeated.", "As the Fermi level rises through the gap, the defect's charge goes from +1 to 0, then −1. (+1/0) lies 1.32 eV above the valence-band top and 0.95 eV below the conduction-band bottom. (0/−1) lies 1.35 eV above the valence-band top and 0.92 eV below the conduction-band bottom.", "Counting from the valence-band top, the study from r²SCAN's energies, in the same gap, has (+3/+1) at 0.03 eV; (+1/0) at 1.25 eV; (0/−1) at 1.40 eV.", "At a charge of −1, it has 2 Al at 2.46 Å and 2 In at 2.61 Å, and one P atom has moved 3.3 Å away from it, and two P have formed a bond of 2.18 Å. At a charge of 0, with one unpaired electron and 60% of the atoms' spin on one As and one P, it has 1 P at 2.27 Å, 1 Al at 2.36 Å and 2 In at 2.72 to 2.76 Å, and one P atom has moved 1.2 Å away from it. At a charge of +1, it has 2 Al at 2.45 Å and 2 In at 2.57 Å, and one P atom has moved 3.1 Å away from it, and two P have formed a bond of 2.20 Å.", "At a charge of +3 it can rearrange, but the best such structure that was found misses being stable by 0.02 eV where it comes nearest: it has 1 P at 2.42 Å, 2 Al at 2.53 Å and 2 In at 2.73 to 2.76 Å, and one P atom has moved 2.4 Å away from it, and two P have formed a bond of 2.29 Å.", "The defect's own relaxation in HSE06 gained 0.01 eV at +3, 0.01 eV at +2, 0.01 eV at +1, 0.02 eV at 0, 0.01 eV at −1, 0.02 eV at −2 and 0.04 eV at −3.", "At a charge of 0 the defect can capture a hole from the valence-band top, which frees 1.32 eV. The atoms then rearrange, by 26.7 amu^½ Å in mass-weighted distance, and give 1.08 eV to phonons, so the emission peaks at 0.24 eV. Of that relaxation, 0.12 eV is the correction for the cell's size, mostly for the ions' polarisation beyond it. The motion and its forces are only those within the cell. An atom moves by 1.5 Å or more, even to the nearest copy of the final structure. Any error in HSE06's gap passes into these energies. So this capture's relaxation may include a step from one well to another, which one pair of parabolas doesn't describe, and no phonon energy, Huang–Rhys factor, barrier or width is given. By these energies so much of what the capture frees goes to phonons that it would hardly give light, so its peak is only for information. This hybrid's light, as it's calculated here, wasn't checked against measurement.", "The charge 0 is stable by only 0.02 eV, which is within this method's error, so it may not be stable at all.", "At a charge of +1 and −1 it has in effect taken one P's site in the first supercell, so the atom without a site is the host's."], "on DD-RSH-CAM": ["Our DFT code then relaxed the perfect cell and ten of the defect's structures in DD-RSH-CAM, on the same lattice. The perfect cell's atoms moved by up to 0.01 Å, which gained 0.00 eV, and the defect's structures were given the same moves beforehand. The valence-band top and the gap of 2.38 eV are DD-RSH-CAM's by our DFT code for the crystal's own cell, whose atoms were relaxed likewise, but on a k-mesh and with its symmetry kept. That hardly changed the gap. DD-RSH-CAM's share of exact exchange falls from 100% at short range to 12% at long range, which is the inverse of the crystal's electronic permittivity, and is half way between at 0.4 Å.", "At each structure's end our DFT code searched for a lower electronic state, with the net spin free. The atoms were held in that search, so it can miss a state that is lower only once they have moved. For the states that count it found none more than 0.03 eV lower.", "Last, this hybrid relaxed the defect straight from each supplied structure. At +3, +1 and −1 that gave the state that counts, whose gain on relaxing is from there.", "With r²SCAN, VASP also relaxed the states that are stable or nearly so in a larger supercell, of 96 atoms whose images lie 13.9 Å apart, and corrected them likewise. That changed their energies by +0.21 eV at +3, −0.01 eV at +2, +0.07 eV at +1, −0.04 eV at 0 and +0.17 eV at −1. DD-RSH-CAM wasn't run in that cell, and its energies at those charges are given the same changes. A still larger cell might move a level by up to as much again, either way. Any other charge takes the change of the nearest one that was repeated.", "As the Fermi level rises through the gap, the defect's charge goes from +3 to +1, then 0, then −1. (+3/+1) lies 0.12 eV above the valence-band top and 2.26 eV below the conduction-band bottom. It takes more than one electron at once (negative U), and there the charge +2 lies 0.25 eV higher. (+1/0) lies 1.38 eV above the valence-band top and 1.00 eV below the conduction-band bottom. (0/−1) lies 1.44 eV above the valence-band top and 0.93 eV below the conduction-band bottom.", "Counting from the valence-band top, the study from r²SCAN's energies, in HSE06's gap of 2.3 eV, has (+3/+1) at 0.03 eV; (+1/0) at 1.25 eV; (0/−1) at 1.40 eV. That puts (+3/+1) 2.24 eV, (+1/0) 1.02 eV and (0/−1) 0.86 eV below HSE06's conduction-band bottom.", "At a charge of −1, it has 2 Al at 2.46 Å and 2 In at 2.61 Å, and one P atom has moved 3.3 Å away from it, and two P have formed a bond of 2.19 Å. At a charge of 0, with one unpaired electron and 60% of the atoms' spin on one As and one P, it has 1 P at 2.27 Å, 1 Al at 2.36 Å and 2 In at 2.73 to 2.76 Å, and one P atom has moved 1.2 Å away from it. At a charge of +1, it has 2 Al at 2.45 Å and 2 In at 2.57 Å, and one P atom has moved 3.1 Å away from it, and two P have formed a bond of 2.20 Å. At a charge of +3, it has 1 P at 2.41 Å, 2 Al at 2.53 Å and 2 In at 2.73 to 2.76 Å, and one P atom has moved 2.4 Å away from it, and two P have formed a bond of 2.29 Å.", "The defect's own relaxation in DD-RSH-CAM gained 0.01 eV at +3, 0.01 eV at +2, 0.01 eV at +1, 0.02 eV at 0, 0.01 eV at −1, 0.03 eV at −2 and 0.04 eV at −3.", "At a charge of 0 the defect can capture a hole from the valence-band top, which frees 1.38 eV. The atoms then rearrange, by 26.8 amu^½ Å in mass-weighted distance, and give 1.07 eV to phonons, so the emission peaks at 0.30 eV. Of that relaxation, 0.12 eV is the correction for the cell's size, mostly for the ions' polarisation beyond it. The motion and its forces are only those within the cell. An atom moves by 1.5 Å or more, even to the nearest copy of the final structure. Any error in DD-RSH-CAM's gap passes into these energies. So this capture's relaxation may include a step from one well to another, which one pair of parabolas doesn't describe, and no phonon energy, Huang–Rhys factor, barrier or width is given. By these energies so much of what the capture frees goes to phonons that it would hardly give light, so its peak is only for information. This hybrid's light, as it's calculated here, wasn't checked against measurement.", "That near the valence-band top, and at so high a charge, (+3/+1) may not lie in the gap at all, given the error of the correction for the cell's size. The study stops at a charge of +3, though the defect may have more electrons to lose. So a level may be missing where the Fermi level is low.", "The charge 0 is stable by only 0.03 eV, which is within this method's error, so it may not be stable at all.", "At a charge of +3, +1 and −1 it has in effect taken one P's site in the first supercell, so the atom without a site is the host's."]}, "run_times": ["HSE06 single point, with a search for lower states, in our DFT code, 2 runs (48 to 49 atoms): 66 to 87 s each on 8 vCPUs (AMD EPYC, Intel Xeon).", "HSE06 relaxation, with a search for lower states, in our DFT code, 8 runs (48 to 49 atoms): 31 to 508 s each on 8 vCPUs (AMD EPYC, Intel Xeon).", "HSE06 band edges of the host in our DFT code (4 atoms): 3 s on 16 vCPUs (AMD EPYC).", "HSE06 relaxation of the host's own cell in our DFT code (4 atoms): 10 s on 8 vCPUs (Intel Xeon).", "HSE06 band edges of the host in our DFT code (4 atoms): 5 s on 8 vCPUs (AMD EPYC).", "DD-RSH-CAM single point, with a search for lower states, in our DFT code, 2 runs (48 to 49 atoms): 75 to 85 s each on 8 vCPUs (AMD EPYC, Intel Xeon).", "DD-RSH-CAM relaxation, with a search for lower states, in our DFT code, 8 runs (48 to 49 atoms): 56 to 468 s each on 8 vCPUs (AMD EPYC, Intel Xeon).", "DD-RSH-CAM band edges of the host in our DFT code (4 atoms): 5 s on 16 vCPUs (AMD EPYC).", "DD-RSH-CAM relaxation of the host's own cell in our DFT code (4 atoms): 28 s on 8 vCPUs (Intel Xeon).", "DD-RSH-CAM band edges of the host in our DFT code (4 atoms): 12 s on 8 vCPUs (Intel Xeon).", "HSE06 relaxation, with a search for lower states, in our DFT code, 4 runs (49 atoms): 12 to 14 s each on one H100.", "DD-RSH-CAM relaxation, with a search for lower states, in our DFT code, 4 runs (49 atoms): 17 to 18 s each on one H100.", "HSE06 single point of a reference in our DFT code (2 atoms): 28 s on 8 vCPUs (AMD EPYC).", "r²SCAN single point, with a search for lower states, in our DFT code, 5 runs (48 to 49 atoms): 36 to 123 s each on 8 vCPUs (AMD EPYC, AMD EPYC 9755, Intel Xeon).", "r²SCAN single point of a reference in our DFT code (2 atoms): 5 s on 8 vCPUs (AMD EPYC).", "G₀W₀ of the host in our DFT code (4 atoms): 6 s on 16 vCPUs (AMD EPYC).", "G₀W₀ of a doped supercell in our DFT code (49 atoms): 165 s on 16 vCPUs (AMD EPYC 9755)."]}